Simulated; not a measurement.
{"formula": "Tl2TiO3", "space_group": "Pnma", "property": "lattice thermal conductivity", "of": {"temperature_K": 300}, "method": {"name": "the phonons' Boltzmann equation with three-phonon, four-phonon and isotope scattering, and wave-like tunnelling between branches, on forces from r²SCAN", "program": "The DFT code, phono3py 4.13 and FourPhonon 1.3, with our own scripts for the force constants", "known_error": "In our test of r²SCAN near 300 K on 7 crystals with such strongly damped phonons, it was typically a factor of 1.4 from the measured value, and mostly too low."}, "notes": ["The crystal is taken as perfectly ordered, and any mixing of its elements on one kind of site, as in a solid solution, would usually lower the conductivity, and greatly if their masses differ widely.", "The conductivity is a mean over directions, for the perfect lattice as it is at 0 K, whether or not that survives to this temperature.", "The force constants were fitted to the forces in 58 randomly displaced supercells, with Born charges found by perturbation theory with r²SCAN.", "The strongest bonds set the cubic forces' share, which says little of a loosely held atom.", "The carriers' medians are weighted by the heat that each mode carries, and that of the free path needn't be the product of the other two. These medians follow whichever modes still carry the heat, so more scattering can raise them.", "Branches are counted from the lowest at each wavevector.", "The phonons' mesh has 325 wavevectors, and a listed mode's share of the heat is that of all its equivalent wavevectors together. The modes nearest Γ also stand for the longer waves that the mesh misses, so their shares, and those of the lowest frequencies, depend on the mesh. The four-phonon rates are sampled at random, so the lifetime and share of a mode that is scattered mostly that way can be far off.", "Tunnelling between branches is in the conductivity, and is left out of the shares of the heat and of the medians.", "An element's sites are numbered in the order in which the structure lists them.", "Wavevectors q are in the reciprocal axes of the conventional cell.", "The vibrations are calculated without spin–orbit coupling, which can shift them with such heavy atoms.", "The remaining notes are on the crystal's structure and ground state.", "The gap in r²SCAN is typically 20 to 30% too narrow, by our tests.", "With spin–orbit coupling a gap in r²SCAN is usually too narrow, so it needn't be nearer the real one than the gap without."], "caution": "Some of these results are doubtful; see the notes after them.", "structure": {"cell": {"a": 12.559, "b": 3.793, "c": 9.744}, "sites": [["Tl", "4c", 0.1019, 0.25, 0.1393], ["Tl", "4c", 0.1538, 0.25, 0.7628], ["Ti", "4c", 0.4037, 0.25, 0.9645], ["O", "4c", 0.0546, 0.25, 0.4617], ["O", "4c", 0.3036, 0.25, 0.0937], ["O", "4c", 0.3448, 0.25, 0.7938]], "relaxed_in": "r²SCAN", "starting_structure": "a calculated one from the Materials Project"}, "values": {"conductivity_W_per_m_K": 1.0, "conductivity_by_axis_W_per_m_K": {"a": 0.8, "b": 1.5, "c": 0.8}, "isotopically_pure_conductivity_W_per_m_K": 1.0, "conductivity_in_100_nm_grains_W_per_m_K": 0.9, "conductivity_by_axis_within_one_100_nm_grain_W_per_m_K": {"a": 0.64, "b": 1.4, "c": 0.7}, "frequency_below_which_heat_is_carried_in_100_nm_grains_cm-1": {"50%": 44, "90%": 470}, "percent_of_heat_by_the_lowest_three_branches_in_100_nm_grains": 33, "lattice_thermal_diffusivity_mm2_per_s": 0.57, "isochoric_heat_capacity_MJ_per_m3_K": 1.79, "heat_carriers": {"median_free_path_nm": 4.5, "median_speed_km_per_s": 1.2, "median_lifetime_ps": 5.9, "percent_of_heat_capacity_that_carries_half_the_heat": 3.7}, "frequency_below_which_heat_is_carried_cm-1": {"50%": 33, "90%": 374}, "percent_of_heat_by_frequency_cm-1": {"0 to 100": 70, "100 to 200": 9, "200 to 300": 6, "300 to 400": 7, "400 to 500": 3, "500 to 600": 3, "over 600": 3}, "percent_of_heat_by_branch": {"1": 18, "2": 16, "3": 8, "4": 4, "5": 3, "6": 2, "7 to 72": 48}, "modes_that_carry_the_most_heat": [{"branch": 2, "at": "q = (1/5, 0, 0)", "equivalent_wavevectors": 2, "frequency_cm-1": 8, "speed_km_per_s": 1.5, "lifetime_ps": 160, "percent_of_heat": 3.6}, {"branch": 2, "at": "q = (0, 1/13, 0)", "equivalent_wavevectors": 2, "frequency_cm-1": 11, "speed_km_per_s": 1.6, "lifetime_ps": 74, "percent_of_heat": 2.8}, {"branch": 1, "at": "q = (1/5, 0, 1/5)", "equivalent_wavevectors": 4, "frequency_cm-1": 11, "speed_km_per_s": 1.2, "lifetime_ps": 68, "percent_of_heat": 2.4}, {"branch": 1, "at": "q = (0, 0, 1/5)", "equivalent_wavevectors": 2, "frequency_cm-1": 8, "speed_km_per_s": 1.1, "lifetime_ps": 110, "percent_of_heat": 2.2}, {"branch": 1, "at": "q = (0, 1/13, 1/5)", "equivalent_wavevectors": 4, "frequency_cm-1": 13, "speed_km_per_s": 1.3, "lifetime_ps": 37, "percent_of_heat": 1.5}, {"branch": 1, "at": "q = (1/5, 0, 0)", "equivalent_wavevectors": 2, "frequency_cm-1": 7, "speed_km_per_s": 1.3, "lifetime_ps": 80, "percent_of_heat": 1.4}, {"branch": 3, "at": "q = (1/5, 0, 0)", "equivalent_wavevectors": 2, "frequency_cm-1": 14, "speed_km_per_s": 2.1, "lifetime_ps": 29, "percent_of_heat": 1.3}, {"branch": 2, "at": "q = (0, 0, 1/5)", "equivalent_wavevectors": 2, "frequency_cm-1": 9, "speed_km_per_s": 1.2, "lifetime_ps": 56, "percent_of_heat": 1.3}], "heat_capacity_weighted_anharmonic_linewidth_percent_of_frequency": 6.1, "cubic_forces_at_classical_thermal_displacements_percent_of_harmonic": 18, "four_phonon_percent_of_heat_carrying_phonons_scattering": 20, "tunnelling_percent_of_conductivity": 25}, "ground_state": {"method": "r²SCAN", "program": "dft", "energy_above_hull_meV_per_atom": 0, "magnetic_order": "none"}, "notes_on_the_results": {"notes": ["The conductivity would be 23% higher without four-phonon scattering, and 1% lower in the relaxation-time approximation.", "Our own correction for the longest sound waves, which phono3py's mesh samples poorly, gives 7% of the conductivity.", "The grains' walls are taken to scatter every phonon. The conductivity in grains includes 0.25 W/(m K) of tunnelling, which was calculated again with the walls' scattering added to the modes' widths. The values by axis within one grain include tunnelling.", "Tunnelling isn't calculated again for the mean values without four-phonon scattering and with one isotope of each element, but is held at 0.25 W/(m K).", "By the fitted force constants, the lowest optical mode at Γ is 21 cm⁻¹, with 90% of its kinetic energy on Tl (47% on Tl2 and 42% on Tl1); and the lowest mode of the waves that double the cell, at q = (1/2, 0, 0), is 16 cm⁻¹, moving the atoms mostly along c, with 86% of its kinetic energy on Tl (44% on Tl1 and 42% on Tl2). Under 40 cm⁻¹ the fit can be off by tens of cm⁻¹, and can hide a weak instability. A mode can be low because its atoms are heavy, so these shares needn't show which atom is held most loosely.", "At 300 K its phonons are strongly damped. Heat then also shifts their frequencies, which is left out, and can change the value by a third or more.", "A separate calculation of its harmonic spectrum, by frozen waves, found no imaginary mode at its own wavevectors."]}, "run_times": {"this_property": ["Drawing of randomly displaced supercells: 2 s on 4 vCPUs (AMD EPYC).", "r²SCAN single point, 60 runs: from 16 s (120 atoms, 1 k-point) to 1.9 min (120 atoms, 2 k-points) on 4 vCPUs, summing to 44 min.", "r²SCAN single point, 2 runs (120 atoms, 4 k-points): 3 s each on one H100 GPU.", "r²SCAN DFPT permittivity and Born charges with their ground state (24 atoms, 40 k-points, further k-points of its own for the field's response): 2.5 min on 4 vCPUs (Intel Xeon 6975P-C).", "phono3py and FourPhonon, phonon Boltzmann transport with three-phonon scattering and randomly sampled four-phonon processes, after a fit of force constants to given forces (24 atoms, 325 three-phonon q-points): 5.0 min on 16 vCPUs (AMD EPYC).", "Together these used 4.5 vCPU-hours and 6 s of an H100."]}}